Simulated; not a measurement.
{"formula": "GaCl2", "space_group": "Pnna", "property": "Bader charges", "method": {"name": "r²SCAN+rVV10, with Bader's analysis of the density", "program": "our DFT code", "known_error": "In our tests on over 100 crystals, our DFT code's and VASP's mean charges of an element differed by 0.01 e in the median, and by about 0.3 e at most, in perchlorates, where our DFT code's match a calculation with all the electrons."}, "notes": ["Sites are numbered by element in the order of the structure's list, and are given only where an element's atoms differ by 0.05 e or more.", "A Bader charge is not an oxidation state: in a salt it's usually smaller, and in an alloy it also counts how the atoms share the space.", "Our own script averages the atoms' charges, and gives any maximum of the density on a bond between two like atoms of a non-metal or metalloid to those atoms.", "The remaining notes are on the crystal's structure and ground state.", "A real form can lie above another if it is made at high pressure or temperature. DFT can also misrank two forms, as r²SCAN puts rutile above anatase, and hcp Co above bcc.", "The gap of a halide in r²SCAN+rVV10 is typically 25 to 35% too narrow, by our tests."], "caution": "The crystal's structure or ground state is in some doubt; see the notes after the results.", "structure": {"cell": {"a": 7.139, "b": 9.377, "c": 9.414}, "sites": [["Ga", "4c", 0.25, 0, 0.1818], ["Ga", "4d", 0.6697, 0.25, 0.25], ["Cl", "8e", 0.0066, 0.046, 0.3155], ["Cl", "8e", 0.1643, 0.6814, 0.4489]], "relaxed_in": "r²SCAN+rVV10", "starting_structure": "a measured one from the Crystallography Open Database"}, "values": {"mean_charges_e": {"Ga": 1.22, "Cl": -0.61}, "charges_of_unlike_sites_e": {"Ga1": 1.65, "Ga2": 0.79}, "mean_basin_volumes_Å3": {"Ga": 16.9, "Cl": 30.8}}, "ground_state": {"method": "r²SCAN+rVV10", "program": "our DFT code", "energy_above_hull_meV_per_atom": 30, "magnetic_order": "none"}, "notes_on_the_results": {"notes": ["The remaining notes are on the crystal's structure and ground state.", "Its volume ends 6% smaller than in the measured structure from which it began, which is beyond the usual error.", "The crystal lies 30 meV per atom above another structure of this formula, one built by analogy with a form of GaBrCl, in space group C2/m."]}, "run_times": {"this_property": ["Our DFT code, r²SCAN+rVV10 single point with Bader charges (24 atoms, 72 k-points): 21 s on 16 vCPUs (AMD EPYC)."]}}